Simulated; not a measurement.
{"formula": "Ho3CuSiS7", "space_group": "P6_3", "property": "piezoelectric response", "method": {"name": "r²SCAN, from the Berry phases and stresses of strained cells, the Born charges and the vibrations at Γ, at 0 K", "program": "our DFT code", "known_error": "In our tests of r²SCAN on three crystals like wurtzite, d₃₃ was 2 to 20% from the measured one, and a soft crystal's coefficients, or those whose electrons' and atoms' parts largely cancel, can be much further off; none of those tests used our PAW files with 4f in the core."}, "notes": ["The coefficients are the independent ones of one domain, in Voigt's notation, with x along a and y in the plane of a and b. e is for a held strain, and d for a free crystal. Both change sign in the inverted crystal.", "The remaining notes are on the crystal's structure and ground state.", "Ho is calculated as trivalent, with its 4f electrons held in the core, so their moment and levels are left out. Its PAW file is pslibrary's, regenerated with an added f projector that was set by agreement with VASP.", "r²SCAN puts Cu's and Ag's filled d levels too high, so such a compound's gap is typically 0.6 to 1.1 eV too narrow, and can close."], "structure": {"cell": {"a": 9.817, "c": 5.685}, "sites": [["Ho", "6c", 0.1303, 0.3576, 0], ["Cu", "2a", 0, 0, 0.4515], ["Si", "2b", "1/3", "2/3", 0.5892], ["S", "2b", "1/3", "2/3", 0.2197], ["S", "6c", 0.0958, 0.2579, 0.4687], ["S", "6c", 0.1058, 0.5824, 0.7388]], "relaxed_in": "r²SCAN", "starting_structure": "a calculated one from the Materials Project"}, "values": {"largest_longitudinal_e_C_per_m2": 1.65, "largest_longitudinal_d_pC_per_N": 36.3, "largest_shear_d_pC_per_N": 40.0, "size_of_hydrostatic_d_pC_per_N": 9.0, "largest_longitudinal_g_mV_m_per_N": 166, "largest_thickness_coupling_k2_percent": 17.2, "largest_shear_thickness_coupling_k2_percent": 18.9, "largest_clamped_film_e31f_C_per_m2": 1.49, "largest_harvesting_figure_GPa": 12.5, "e_C_per_m2": {"e14": -0.08, "e15": -0.31, "e31": -0.42, "e33": 1.65}, "d_pC_per_N": {"d14": -2.0, "d15": -7.3, "d31": -13.7, "d33": 36.3}, "elastic_constants_GPa": {"C11": 140, "C12": 44.8, "C13": 57.9, "C33": 89.0, "C44": 41.8}}, "ground_state": {"method": "r²SCAN", "program": "our DFT code", "energy_above_hull_meV_per_atom": 0, "magnetic_order_without_4f_moments": "none"}, "notes_on_the_results": {"notes": ["The longitudinal e is largest in size along c, at +1.65 C/m². Of that, +0.16 comes from the electrons with the atoms held, and +1.49 from the atoms' shifts, to which the vibration at 173 cm⁻¹ (67% S and 25% Ho, by kinetic energy) gives +0.94.", "A plate's most nearly longitudinal thickness vibration has a coupling k² of up to 17.2%, with the plate's normal along c. Along it, the static permittivity with the cell held is 16.7, and the stiffness against stretching is 89 GPa. A shear thickness vibration's k² is up to 18.9%, with the normal along any direction 33° from c. Its motion is along (x, y, z) = (0.76, −0.03, −0.65) if the normal lies between x and z, with an e of 0.96 C/m² in size and a stiffness at zero field of 27.6 GPa. The static permittivity along that normal is 16.0.", "In a film that its substrate holds in the plane, the transverse coefficient e₃₁,f, which is the charge on its faces for a stretch in the plane, is up to 1.49 C/m² in size, with the film's normal along c. With that normal, e₃₁,f is −1.49 C/m² for any stretch in the plane. Of the −1.49, −0.15 comes from the electrons with the atoms held, and −1.34 from the atoms' shifts. The harvesting figure e₃₁,f²/ε is up to 12.5 GPa, with the normal along c, where the film's relative permittivity is 20.1.", "In size, the largest longitudinal d is 36.3 pC/N, along c. The largest voltage coefficient g of a plate with electrodes on its faces, which is d over the free crystal's permittivity, both along its normal, is 166 mV m/N, along c. The largest shear coefficient of any cut is 40.0 pC/N in size, with the field along any direction 34° from c, and the shear in a plane that contains the field. The hydrostatic coefficient, which is the polarisation that an equal pressure on all sides gives, is 9.0 pC/N in size. For a field along the polar axis, in whichever sense gives the larger result, the least of the three principal strain coefficients is −13.7 pC/N."]}, "run_times": {"this_property": ["Our DFT code, r²SCAN DFPT Γ-point phonons, permittivity and Born charges with their ground state (24 atoms, 45 k-points, 288-point k-mesh for the field's response in a reduced basis): 18 min on 16 vCPUs (AMD EPYC).", "Our DFT code, r²SCAN single point with Berry-phase polarisation, 3 runs (24 atoms, 45 k-points): 30 to 34 s each on 4 vCPUs (AMD EPYC), summing to 95 s.", "Our DFT code, r²SCAN single point with Berry-phase polarisation, 2 runs (24 atoms, 45 k-points): 16 to 26 s each on 16 vCPUs (AMD EPYC).", "Together these used 5.0 vCPU-hours."]}}